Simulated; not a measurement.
{"formula": "YScAg4", "space_group": "P4/mmm", "property": "relaxed structure and formation energy", "method": {"name": "r²SCAN", "program": "dft", "known_error": "On alloys and other crystals with few anions or none in our tests, it missed measured formation enthalpies by 0.05 eV per atom and volumes by 1.5% on average. Its competing phases and elements may have used any of our builds. Put on one zero, their energies agreed within 0.13 meV per atom in nine of ten, but about one magnetic run in fifty ended in another state."}, "notes": ["A learned potential took the relaxation's first steps, and DFT finished it. No distortion of lower symmetry was looked for, except any that an order of spins or orbitals brings, so the crystal may be unstable against one.", "The hull is built from a list of measured and predicted phases of these elements, in the same method. Most of those were relaxed by a learned potential and then loosely by DFT, which in a few left the potential's cell as it was.", "In our tests the cohesive energies of 22 transition metals missed by 0.4 eV per atom on average, and a compound carries its elements' errors in proportion.", "The states at the Fermi level are averaged over about 0.1 eV.", "A label such as Ag1 counts that element's sites, in the structure's order.", "The formation energy is relative to hcp Y (ferromagnetic in r²SCAN, unlike the real metal; the moments lower that metal by about 40 meV per Y atom), hcp Sc (ferromagnetic in r²SCAN, unlike the real metal; the moments lower that metal by about 40 meV per Sc atom) and fcc Ag.", "Our list of phases has no other structure of this formula, so none was compared."], "structure": {"cell": {"a": 3.617, "c": 9.122}, "sites": [["Y", "1a", 0, 0, 0], ["Sc", "1d", 0.5, 0.5, 0.5], ["Ag", "2g", 0, 0, 0.34], ["Ag", "2h", 0.5, 0.5, 0.1813]], "relaxed_in": "r²SCAN", "before_relaxation": {"source": "a calculated one from the Open Quantum Materials Database", "space_group": "P4/mmm", "cell": {"a": 3.655, "c": 9.139}, "sites": [["Y", "1a", 0, 0, 0], ["Sc", "1d", 0.5, 0.5, 0.5], ["Ag", "2g", 0, 0, 0.3414], ["Ag", "2h", 0.5, 0.5, 0.1783]]}}, "values": {"formation_energy_eV_per_atom": -0.293, "energy_above_hull_meV_per_atom": 10, "cohesive_energy_eV_per_atom": 3.56, "band_gap_eV": 0.0, "states_at_fermi_level_per_eV_per_atom": 0.39, "unenhanced_sommerfeld_coefficient_mJ_per_K2_per_mol_of_atoms": 0.92, "density_g_per_cm3": 7.87, "volume_Å3_per_atom": 19.89, "magnetic_order": "none", "dimensions_of_bonding": 3, "is_polar": false, "nearest_neighbours_Å": {"Sc–Ag": 2.91, "Ag–Ag": 2.92, "Y–Ag": 3.05}, "neighbours": {"Y": "10 Ag (8 at 3.05 and 2 at 3.10 Å) and 4 Y at 3.62 Å", "Sc": "10 Ag (2 at 2.91 and 8 at 2.94 Å) and 4 Sc at 3.62 Å", "Ag1": "5 Ag (1 at 2.92 and 4 at 2.94 Å), 4 Sc at 2.94 Å and 1 Y at 3.10 Å", "Ag2": "1 Sc at 2.91 Å, 5 Ag (4 at 2.94 and 1 at 3.31 Å) and 4 Y at 3.05 Å"}, "lowest_mixture_of_other_formulas": [{"formula": "ScAg2", "space_group": "I4/mmm", "share_of_atoms": 0.5, "formation_energy_eV_per_atom": -0.292, "structure_is_from": "the Materials Project"}, {"formula": "YAg2", "space_group": "I4/mmm", "share_of_atoms": 0.5, "formation_energy_eV_per_atom": -0.315, "structure_is_from": "the Materials Project"}], "energy_above_that_mixture_meV_per_atom": 10}, "notes_on_the_results": {"notes": ["The relaxed crystal is itself among the listed phases, one from OQMD.", "No lower state came from starting with parallel or opposed spins."]}, "run_times": {"relaxation_and_ground_state": ["The learned potential PET-MAD, first guess at the structure, which DFT may not use (6 atoms): 18 s on 4 vCPUs (AMD EPYC).", "r²SCAN single point, 10 runs: from 6 s (6 atoms, 256 k-points, spin-polarised, light settings) to 26 s (12 atoms, 128 k-points, spin-polarised, light settings) on 4 vCPUs (AMD EPYC), summing to 2.4 min.", "r²SCAN relaxation (6 atoms, 294 k-points, 6 steps): 14 s on 4 vCPUs (AMD EPYC).", "r²SCAN single point with band energies (6 atoms, 384 k-points, bands at 178 k-points): 8 s on 4 vCPUs (AMD EPYC).", "Together these used 12 vCPU-minutes."]}}